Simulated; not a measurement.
{"formula": "SrVO2(PO4)", "space_group": "P2_1/c", "property": "Seebeck coefficient against doping and temperature", "of": {"carriers": "electrons"}, "method": {"name": "Boltzmann equation at a constant relaxation time, on r²SCAN's bands with spin–orbit coupling", "program": "The DFT code and BoltzTraP2 26.3.1", "known_error": "In our only tests with gaps over 1 eV in r²SCAN, on three oxides and TiCoSb, whose gaps reach 2.2 eV, it fell short of all 14 measured coefficients, typically by a third. Our checks add no k-points between the lines that a note describes, so a value can occasionally be off by several times what they show, above all where many bands cross near an edge, as in a supercell."}, "notes": ["Each mass is that of one parabolic band with as many electrons and the same conductivity or Seebeck coefficient.", "The values without an axis are for grains of all orientations side by side. In so low a symmetry the axes are the conductivity's principal ones, which are found anew at each doping and temperature.", "While one sign of carrier conducts, the coefficient depends on how the relaxation time changes with energy, and not on its length. The second set of values has scattering in proportion to the density of states, which in doped crystals missed measurements by more, nearly always falling short, and sometimes had the wrong sign.", "The highest power factor is sought among the dopings of 10¹⁷ to 10²¹ per cm³ that give the coefficient the carriers' own sign, and leave the Fermi level within 0.5 eV of the gap.", "Doping only moves the Fermi level in the static crystal's bands, which is crude at 10²¹ per cm³. Phonon drag and polarons are left out, and whether the crystal can be so doped or so heated isn't calculated.", "The remaining notes are on the crystal's structure and ground state.", "In our tests on thirteen oxides of pentavalent V, the gap in r²SCAN was from 13% narrower than the measured one to 30% wider, and more often wider."], "caution": "Some of these results are doubtful; see the notes after them.", "structure": {"cell": {"a": 5.492, "b": 9.799, "c": 8.493, "beta": 91.08}, "sites": [["Sr", "4e", 0.1468, 0.1875, 0.425], ["V", "4e", 0.338, 0.59, 0.4116], ["P", "4e", 0.3362, 0.608, 0.7851], ["O", "4e", 0.0819, 0.6349, 0.3293], ["O", "4e", 0.1185, 0.5781, 0.8851], ["O", "4e", 0.257, 0.6617, 0.6182], ["O", "4e", 0.3106, 0.0735, 0.9672], ["O", "4e", 0.4739, 0.0311, 0.2702], ["O", "4e", 0.4924, 0.2169, 0.6411]], "relaxed_in": "r²SCAN", "starting_structure": "a measured one from the Crystallography Open Database"}, "values": {"net_doping_per_cm3": [1e+18, 1e+19, 1e+20, 1e+21], "seebeck_coefficient_microvolt_per_K": {"300 K": [-731, -532, -334, -140], "600 K": [-781, -583, -384, -184], "900 K": [-804, -606, -407, -206]}, "seebeck_coefficient_with_scattering_by_density_of_states_microvolt_per_K": {"300 K": [-692, -493, -295, -102], "600 K": [-759, -560, -362, -164], "900 K": [-790, -591, -393, -193]}, "seebeck_coefficient_by_axis_microvolt_per_K": {"best conducting": {"300 K": [null, null, null, null], "600 K": [null, null, null, null], "900 K": [null, null, null, null]}, "second": {"300 K": [-719, -520, -322, -127], "600 K": [-773, -574, -376, -176], "900 K": [-800, -601, -402, -202]}, "third": {"300 K": [-750, -551, -353, -159], "600 K": [-793, -594, -396, -193], "900 K": [-812, -614, -415, -213]}}, "conductivity_over_relaxation_time_1e18_per_ohm_m_s": {"300 K": [0.0021, 0.021, 0.21, null], "600 K": [null, null, null, null], "900 K": [null, null, null, null]}, "conductivity_over_relaxation_time_by_axis_1e18_per_ohm_m_s": {"best conducting": {"300 K": [null, null, null, null], "600 K": [null, null, null, null], "900 K": [null, null, null, null]}, "second": {"300 K": [0.0024, 0.024, 0.24, 1.8], "600 K": [0.0012, 0.012, 0.12, 1.0], "900 K": [0.00075, 0.0075, 0.074, 0.67]}, "third": {"300 K": [0.0012, 0.012, 0.12, 1.1], "600 K": [0.00073, 0.0073, 0.072, 0.66], "900 K": [0.0005, 0.005, 0.05, 0.46]}}, "fermi_level_above_the_conduction_band_bottom_eV": {"300 K": [-0.17, -0.11, -0.05, 0.01], "600 K": [-0.4, -0.28, -0.16, -0.03], "900 K": [-0.64, -0.46, -0.28, -0.09]}, "conductivity_mass_in_electron_masses": {"300 K": [13, 13, 14, null], "600 K": [null, null, null, null], "900 K": [null, null, null, null]}, "seebeck_mass_in_electron_masses": {"300 K": [6.3, 6.3, 6.2, 5.5], "600 K": [4.6, 4.6, 4.6, 4.2], "900 K": [3.7, 3.7, 3.7, 3.4]}, "highest_power_factor_over_relaxation_time_1e10_W_per_m_K2_s": {"300 K": null, "600 K": null, "900 K": null}, "doping_at_that_power_factor_per_cm3": {"300 K": null, "600 K": null, "900 K": null}, "seebeck_coefficient_at_that_power_factor_microvolt_per_K": {"300 K": null, "600 K": null, "900 K": null}, "gap_of_these_bands_eV": 2.78}, "ground_state": {"method": "r²SCAN", "program": "dft", "energy_above_hull_meV_per_atom": 0, "magnetic_order": "none"}, "notes_on_the_results": {"notes": ["The electrons are so heavy that they may hop rather than move in bands, which the calculation assumes.", "The bands have a gap of 2.78 eV, against a gap of 2.78 eV without spin–orbit coupling.", "Within 0.3 eV of their bottom, the conduction bands have minima at the zone-boundary point k = (0.5, 0, 0) (one valley), at the zone-boundary point k = (0.5, 0, −0.5) (one valley, 0.05 eV higher), at the zone-boundary point k = (0.5, 0, 0) (one valley, 0.15 eV higher) and at the zone-boundary point k = (0.5, 0.5, −0.5) (one valley, 0.21 eV higher). Here k is in the reciprocal axes of the conventional cell. Valleys with a barrier of under 15 meV between them count as one. Where two bands cross, the interpolation can make the crossing look like a valley.", "The sums count the calculated bands' states within 1.2 eV of the band edges, with BoltzTraP2's limit on the Fermi function's argument (fd._FD_XMAX) set to 60. For the second set, our script finds the mean squared velocity at each energy in bins of 0.005 meV, on up to eight randomly shifted k-meshes.", "BoltzTraP2 interpolated the bands from 140 k-points that symmetry leaves distinct, and misses further points near the edges by about 2 meV. The crystal's lattice planes lie up to 9.8 Å apart, so each k-point near a band edge was put on a line of 12 across the zone, at right angles to those planes. As a check, the sums were repeated with lines of half as many, and with a Fourier series that is smoother from one line to the next, each time with other random shifts. That changes the given tables of Seebeck coefficients and conductivities by 5% or less, with a coefficient's size taken as at least 86 μV/K and at most 500. Any that it changes by over 5%, or doesn't give, is null, as is an axis's coefficient wherever its conductivity is. So is any mass or power factor that rests on one, or itself changes by over 10%, or whose best doping isn't settled."]}, "run_times": {"this_property": ["r²SCAN+SOC single point with band energies, 2 runs (36 atoms, 24 k-points): 60 s (bands at 32 k-points) and 83 s (bands at 45 k-points) on 16 vCPUs (AMD EPYC).", "r²SCAN+SOC single point with band energies (36 atoms, 24 k-points, bands at 109 k-points): 2.7 min on 16 vCPUs (Intel Xeon).", "BoltzTraP2, band interpolation and Boltzmann transport, 3 runs (36 atoms, 28 bands): from 21 s (140 irreducible k-points) to 29 s (78 irreducible k-points) on 4 vCPUs (AMD EPYC), summing to 72 s.", "BoltzTraP2, band interpolation and search for valleys (36 atoms, 28 bands, 37 irreducible k-points): 2 s on 4 vCPUs (AMD EPYC).", "Together these used 87 vCPU-minutes."]}}